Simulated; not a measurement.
{"formula": "HfZrTiNi2Pd2As4", "space_group": "Pm", "property": "Bader charges", "method": {"name": "r²SCAN, with Bader's analysis of the density", "program": "our DFT code", "known_error": "In our tests on over 100 crystals, our DFT code's and VASP's mean charges of an element differed by 0.01 e in the median, and by about 0.3 e at most, in perchlorates, where our DFT code's match a calculation with all the electrons."}, "notes": ["Sites are numbered by element in the order of the structure's list, and are given only where an element's atoms differ by 0.05 e or more.", "A Bader charge is not an oxidation state: in a salt it's usually smaller, and in an alloy it also counts how the atoms share the space.", "Our own script averages the atoms' charges, and gives any maximum of the density on a bond between two like atoms of a non-metal or metalloid to those atoms.", "Electrons between the atoms, as in an electride, count as an atom's unless the density has a maximum there.", "The values leave out spin–orbit coupling."], "values": {"mean_charges_e": {"Hf": 1.77, "Zr": 1.65, "Ti": 1.45, "Ni": -0.2, "Pd": -0.47, "As": -0.88}, "charges_of_unlike_sites_e": {"Pd1": -0.54, "Pd2": -0.41, "As1": -1.09, "As2": -0.87, "As3": -0.75, "As4": -0.8}, "mean_basin_volumes_Å3": {"Hf": 13.4, "Zr": 14.0, "Ti": 10.6, "Ni": 12.7, "Pd": 18.3, "As": 20.8}}, "structure": {"cell": {"a": 6.522, "b": 3.825, "c": 7.334, "beta": 91.05}, "sites": [["Hf", "1a", 0, 0, 0], ["Zr", "1b", 0.445, 0.5, 0.5144], ["Ti", "1b", 0.9316, 0.5, 0.3833], ["Ni", "1a", 0.0906, 0, 0.6354], ["Ni", "1b", 0.8506, 0.5, 0.7449], ["Pd", "1a", 0.6276, 0, 0.2533], ["Pd", "1b", 0.3229, 0.5, 0.1283], ["As", "1a", 0.2045, 0, 0.3331], ["As", "1a", 0.7288, 0, 0.5928], ["As", "1b", 0.2201, 0.5, 0.8029], ["As", "1b", 0.7196, 0.5, 0.0515]], "relaxed_in": "r²SCAN", "starting_structure": "a calculated one from the Open Quantum Materials Database"}, "ground_state": {"method": "r²SCAN", "program": "our DFT code", "energy_above_hull_meV_per_atom": 16, "magnetic_order": "none"}, "run_times": {"this_property": ["Our DFT code, r²SCAN single point with Bader charges (11 atoms, 480 k-points): 21 s on 16 vCPUs (AMD EPYC)."]}}